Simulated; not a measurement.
{"material": "NiAl(110) on TaN-ended Ta₂N(10−11) (ε-Fe₂N structure)", "family": "metal films on conducting carbides and nitrides", "design": {"metal": "NiAl(110)", "substrate": "Ta2N(10-11):TaN"}, "interface": "NiAl(110) on TaN-ended Ta₂N(10−11) (ε-Fe₂N structure)", "metal_structure": "caesium chloride", "model": "A clean film on a clean face, at 0 K. It is strained to a common cell with at least six of its atoms to a layer, and never to a smaller one or a multiple of that, even where the two lattices match, so it usually meets the face at many different sites. The work of adhesion is the work to part them, or twice the metal's surface energy if that is less. The contact angle follows from it by the Young–Dupré equation.", "method": "r²SCAN+rVV10 with PAW at 450 eV, in the DFT code. The learned potential PET-MAD searched for the face's reconstruction and the film's placing, and DFT relaxed the lowest that it found, with the ceramic's lower half held and the film's outer layers rigid. There is no dipole correction. Each material's crystal and surface energy, and an insulator's band edges, were calculated once beforehand, and aren't among this design's timed runs.", "check_against_measurements": {"summary": "The work of adhesion was compared with published wetting, mostly read at second hand (Samsonov 1980, Xiao 1996, Nicholas 1998, Frage 2002, and others). Nearly all is of liquid drops, whose works were divided by 0.78, the median ratio of the liquids' measured tensions to the calculated surface energies. Only six pairs on these crystals were scored, too few for a verdict. Changes between Ag, Cu, Co and Ni on TiN were 0.89 J/m² off, against 1.68 for predicting none. The one change of substrate was 2.7 J/m² off, against a single doubtful angle for Co on ZrN, so the least change is supported only for a change of metal. On TiN and TiC, Ag, Cu, Co and Sn came out 0.5 to 1.2 J/m² too high. Pairs that reacted in the laboratory or were disputed were left out, though some are allowed here, such as Co on TiC. The angle was not scored, and the height is unchecked. Those six are all on the rock salt structure. Two that were found later, Cu on Mo₂C and Ag on Ti₂SnC, were missed by 0.1 and 0.2 J/m². The second was calculated to wet fully, so its value is just twice silver's surface energy. The other structures are unchecked, as are films of Sb, Bi and compounds.", "properties": {"work of adhesion": {"bar": "missed, with an error in a change of 1.30 J/m² where at most 0.45 was allowed, on 4 independent changes where 8 were needed", "least_change_taken_as_resolved": "1.5 J/m²"}}}, "warnings": ["This face's ending names its highest atoms, or an ionic crystal's highest cation, which needn't make up its whole outer plane.", "The film is perfectly ordered, and none of its elements is let gather at a face. Its contact angle is only formal."], "work_of_adhesion_J_per_m2": 2.63, "work_to_part_J_per_m2": 2.63, "work_to_part_before_sides_relax_J_per_m2": 3.3, "work_to_part_by_PET_MAD_J_per_m2": 2.17, "given_back_as_sides_relax_J_per_m2": {"film": 0.21, "ceramic": 0.45}, "contact_angle_degrees": 72, "metal_surface_energy_J_per_m2": 2.0, "ceramic_surface_energy_mean_of_both_faces_J_per_m2": 3.28, "first_layer_above_highest_ceramic_atom_angstrom": 2.01, "first_layer_to_nearest_ceramic_atom": {"Al–Ta": {"least_angstrom": 2.67, "mean_angstrom": 2.87, "film_atoms": 6, "film_atoms_near_the_least": 4, "near_means_within_angstrom": 0.35}, "Al–N": {"least_angstrom": 1.99, "mean_angstrom": 2.96, "film_atoms": 6, "film_atoms_near_the_least": 1, "near_means_within_angstrom": 0.35}, "Ni–Ta": {"least_angstrom": 2.47, "mean_angstrom": 2.8, "film_atoms": 6, "film_atoms_near_the_least": 4, "near_means_within_angstrom": 0.35}, "Ni–N": {"least_angstrom": 2.0, "mean_angstrom": 2.97, "film_atoms": 6, "film_atoms_near_the_least": 1, "near_means_within_angstrom": 0.35}}, "in_the_top_angstrom_of_a_cell_of_the_bare_face": "2 N and 2 Ta", "area_angstrom2": 70.9, "film_principal_strains": [0.0667, -0.0403], "angle_as_laid_between_film_shortest_in_plane_bond_and_face_shortest_repeat_degrees": 0.0, "k_mesh": [5, 2, 1], "crystals": ["Ta₂N is indexed in P-31m, with a = 5.279 Å, c = 4.921 Å, as DFT relaxed it. It started from the Materials Project's entry mp-1079438, which PET-MAD relaxed first.", "NiAl is indexed in Pm-3m, with a = 2.857 Å, as DFT relaxed it. It started from the Crystallography Open Database's entry 9008802, which PET-MAD relaxed first."], "structure_relaxed_by_PET_MAD": {"cell_angstrom": [[1.931, 4.913, 0.0], [-12.503, 4.913, 0.0], [0.0, 0.0, 28.231]], "elements": ["Ta", "Ta", "Ta", "Ta", "Ta", "Ta", "N", "N", "Ta", "Ta", "N", "N", "Ta", "Ta", "N", "N", "Ta", "Ta", "Ta", "Ta", "Ta", "Ta", "Ta", "Ta", "N", "N", "Ta", "Ta", "N", "N", "Ta", "Ta", "N", "N", "Ta", "Ta", "Ta", "Ta", "Ta", "Ta", "Ta", "Ta", "N", "N", "Ta", "Ta", "N", "N", "Ta", "Ta", "N", "N", "Ta", "Ta", "Al", "Al", "Al", "Al", "Al", "Al", "Ni", "Ni", "Ni", "Ni", "Ni", "Ni", "Al", "Al", "Al", "Al", "Al", "Al", "Ni", "Ni", "Ni", "Ni", "Ni", "Ni", "Al", "Al", "Al", "Al", "Al", "Al", "Ni", "Ni", "Ni", "Ni", "Ni", "Ni", "Al", "Al", "Al", "Al", "Al", "Al", "Ni", "Ni", "Ni", "Ni", "Ni", "Ni"], "positions_angstrom": [[-0.209, 1.63, 5.5], [-5.495, 6.543, 5.5], [-2.83, 2.124, 5.998], [-8.116, 7.037, 5.998], [-5.138, 3.947, 6.497], [-10.424, 8.86, 6.497], [-3.08, 4.065, 6.634], [-10.296, 4.065, 6.634], [-0.985, 4.128, 6.986], [-8.202, 4.128, 6.986], [0.511, 2.659, 7.172], [-6.705, 2.659, 7.172], [-3.323, 6.01, 7.468], [-10.539, 6.01, 7.468], [-1.179, 6.126, 7.834], [-8.396, 6.126, 7.834], [-0.962, 1.324, 8.128], [-6.248, 6.237, 8.128], [-3.303, 3.172, 8.697], [-8.588, 8.086, 8.697], [0.963, 3.393, 9.16], [-6.253, 3.393, 9.16], [-1.378, 5.267, 9.782], [-8.595, 5.267, 9.782], [-1.171, 0.46, 10.05], [-6.457, 5.374, 10.05], [-4.309, 5.477, 10.332], [-11.53, 5.483, 10.325], [-2.827, 3.969, 10.651], [-10.045, 3.975, 10.643], [-1.375, 2.422, 10.966], [-6.662, 7.341, 10.962], [0.768, 2.503, 11.182], [-4.517, 7.412, 11.181], [-4.31, 2.643, 11.448], [-9.603, 7.574, 11.442], [0.574, 4.47, 11.984], [-6.62, 4.471, 11.965], [-2.415, 4.758, 12.617], [-9.632, 4.774, 12.604], [0.568, 1.588, 13.192], [-4.694, 6.55, 13.208], [-2.552, 6.701, 13.435], [-9.769, 6.718, 13.422], [-2.389, 1.734, 13.848], [-7.634, 6.699, 13.721], [1.056, 5.155, 13.904], [-6.13, 5.202, 13.86], [-4.659, 3.73, 14.227], [-9.934, 8.624, 14.288], [-2.548, 3.773, 14.487], [-7.825, 8.68, 14.481], [-0.455, 3.776, 14.618], [-7.677, 3.942, 14.625], [-0.153, 5.311, 16.786], [2.544, 5.983, 16.46], [-0.926, 9.224, 16.403], [-6.484, 7.464, 16.845], [-3.784, 8.395, 16.71], [-7.288, 11.676, 16.604], [0.824, 7.583, 16.868], [1.487, 3.487, 16.641], [-1.982, 6.809, 16.672], [-5.54, 10.119, 16.809], [-4.664, 5.92, 16.608], [-8.148, 9.214, 16.439], [-0.642, 7.174, 18.717], [2.16, 8.05, 18.748], [-3.344, 6.358, 18.643], [-6.909, 9.609, 18.688], [-4.1, 10.455, 18.717], [-9.564, 8.838, 18.606], [1.218, 5.596, 18.722], [-8.64, 11.282, 18.631], [-1.62, 4.7, 18.664], [-5.072, 8.023, 18.761], [-2.344, 8.833, 18.67], [-7.879, 7.13, 18.734], [-0.209, 5.14, 20.711], [2.518, 5.958, 20.711], [-1.006, 9.234, 20.711], [-6.461, 7.596, 20.711], [-3.733, 8.415, 20.711], [-7.257, 11.69, 20.711], [0.756, 7.596, 20.711], [1.553, 3.502, 20.711], [-1.971, 6.777, 20.711], [-5.495, 10.053, 20.711], [-4.699, 5.958, 20.711], [-8.223, 9.234, 20.711], [-0.608, 7.187, 22.731], [2.12, 8.006, 22.731], [-3.335, 6.368, 22.731], [-6.859, 9.643, 22.731], [-4.132, 10.462, 22.731], [-9.586, 8.824, 22.731], [1.154, 5.549, 22.731], [-8.621, 11.281, 22.731], [-1.573, 4.73, 22.731], [-5.097, 8.006, 22.731], [-2.37, 8.824, 22.731], [-7.824, 7.187, 22.731]]}, "structure_relaxed_by_DFT": {"cell_angstrom": [[1.931, 4.913, 0.0], [-12.503, 4.913, 0.0], [0.0, 0.0, 28.231]], "elements": ["Ta", "Ta", "Ta", "Ta", "Ta", "Ta", "N", "N", "Ta", "Ta", "N", "N", "Ta", "Ta", "N", "N", "Ta", "Ta", "Ta", "Ta", "Ta", "Ta", "Ta", "Ta", "N", "N", "Ta", "Ta", "N", "N", "Ta", "Ta", "N", "N", "Ta", "Ta", "Ta", "Ta", "Ta", "Ta", "Ta", "Ta", "N", "N", "Ta", "Ta", "N", "N", "Ta", "Ta", "N", "N", "Ta", "Ta", "Al", "Al", "Al", "Al", "Al", "Al", "Ni", "Ni", "Ni", "Ni", "Ni", "Ni", "Al", "Al", "Al", "Al", "Al", "Al", "Ni", "Ni", "Ni", "Ni", "Ni", "Ni", "Al", "Al", "Al", "Al", "Al", "Al", "Ni", "Ni", "Ni", "Ni", "Ni", "Ni", "Al", "Al", "Al", "Al", "Al", "Al", "Ni", "Ni", "Ni", "Ni", "Ni", "Ni"], "positions_angstrom": [[-0.209, 1.63, 5.5], [-5.495, 6.543, 5.5], [-2.83, 2.124, 5.998], [-8.116, 7.037, 5.998], [-5.138, 3.947, 6.497], [-10.424, 8.86, 6.497], [-3.08, 4.065, 6.634], [-10.296, 4.065, 6.634], [-0.985, 4.128, 6.986], [-8.202, 4.128, 6.986], [0.511, 2.659, 7.172], [-6.705, 2.659, 7.172], [-3.323, 6.01, 7.468], [-10.539, 6.01, 7.468], [-1.179, 6.126, 7.834], [-8.396, 6.126, 7.834], [-0.962, 1.324, 8.128], [-6.248, 6.237, 8.128], [-3.303, 3.172, 8.697], [-8.588, 8.086, 8.697], [0.963, 3.393, 9.16], [-6.253, 3.393, 9.16], [-1.378, 5.267, 9.782], [-8.595, 5.267, 9.782], [-1.171, 0.46, 10.05], [-6.457, 5.374, 10.05], [-4.305, 5.481, 10.31], [-11.529, 5.479, 10.304], [-2.839, 3.955, 10.62], [-10.056, 3.958, 10.619], [-1.38, 2.414, 10.967], [-6.66, 7.342, 10.95], [0.755, 2.496, 11.161], [-4.523, 7.415, 11.166], [-4.314, 2.641, 11.435], [-9.608, 7.557, 11.422], [0.56, 4.46, 11.968], [-6.645, 4.474, 11.95], [-2.424, 4.734, 12.589], [-9.639, 4.758, 12.582], [0.583, 1.588, 13.163], [-4.69, 6.552, 13.186], [-2.568, 6.69, 13.403], [-9.783, 6.705, 13.39], [-2.388, 1.747, 13.794], [-7.641, 6.746, 13.695], [1.066, 5.156, 13.87], [-6.134, 5.22, 13.849], [-4.67, 3.724, 14.187], [-9.942, 8.614, 14.258], [-2.56, 3.785, 14.456], [-7.841, 8.711, 14.442], [-0.447, 3.762, 14.565], [-7.675, 3.98, 14.595], [-0.135, 5.276, 16.74], [2.559, 5.944, 16.426], [-0.927, 9.164, 16.365], [-6.492, 7.372, 16.753], [-3.814, 8.273, 16.643], [-7.279, 11.602, 16.545], [0.845, 7.557, 16.798], [1.504, 3.435, 16.579], [-1.967, 6.76, 16.622], [-5.541, 10.022, 16.782], [-4.686, 5.796, 16.603], [-8.161, 9.157, 16.362], [-0.63, 7.132, 18.647], [2.167, 8.016, 18.674], [-3.338, 6.309, 18.581], [-6.926, 9.551, 18.62], [-4.104, 10.395, 18.659], [-9.556, 8.798, 18.524], [1.235, 5.564, 18.665], [-8.628, 11.27, 18.584], [-1.621, 4.652, 18.593], [-5.089, 7.95, 18.687], [-2.348, 8.769, 18.59], [-7.879, 7.075, 18.671], [-0.211, 5.109, 20.636], [2.516, 5.927, 20.636], [-1.008, 9.203, 20.636], [-6.462, 7.565, 20.636], [-3.735, 8.384, 20.636], [-7.259, 11.66, 20.636], [0.754, 7.565, 20.636], [1.551, 3.471, 20.636], [-1.973, 6.746, 20.636], [-5.497, 10.022, 20.636], [-4.7, 5.928, 20.636], [-8.224, 9.203, 20.636], [-0.609, 7.156, 22.656], [2.118, 7.975, 22.656], [-3.337, 6.337, 22.656], [-6.861, 9.612, 22.656], [-4.133, 10.431, 22.656], [-9.588, 8.794, 22.656], [1.153, 5.518, 22.656], [-8.623, 11.25, 22.656], [-1.575, 4.699, 22.656], [-5.099, 7.975, 22.656], [-2.371, 8.794, 22.656], [-7.826, 7.156, 22.656]]}, "run_times": ["search of a film's placings with PET-MAD (102 atoms): 60 s on 16 vCPUs (AMD EPYC).", "r²SCAN+rVV10 relaxation of a slab, 5 runs (48 to 102 atoms): 50 to 187 s each on 16 vCPUs (AMD EPYC)."]}